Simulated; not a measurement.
{"formula": "Li7TaO6", "space_group": "R3", "property": "point defect", "of": {"defect": "Er on Li's site", "site": ["Li", "3a", 0, 0, 0]}, "method": {"name": "HSE06 supercell at one k-point, with the atoms held where r²SCAN left them after a search in PBEsol, and corrected for its size, with the 4f electrons of Er held in the core, as many as Er³⁺ has", "program": "VASP 6.6.1, with our DFT code for the band gap and the permittivities, and pydefect 0.10.1 for the correction", "known_error": "This sort of defect wasn't checked systematically, but donors' levels deeper than 0.1 eV were 0.3 eV from measured ones on average, and anion vacancies' 0.5 eV; any level at which the 4f shell of Er gains or loses an electron is missing, and so is any charge that needs one."}, "notes": ["The remaining notes are on the crystal's structure and ground state.", "In a wide-gap oxide of Ti, V, Nb, Ta, Mo or W, the gap in r²SCAN is typically 0 to 15% below the measured edge of absorption, by our tests."], "caution": "Some of these results are doubtful; see the notes after them.", "structure": {"cell": {"a": 5.516, "c": 14.574}, "sites": [["Li", "3a", 0, 0, 0], ["Li", "9b", 0.0059, 0.3893, 0.4619], ["Li", "9b", 0.0163, 0.7291, 0.564], ["Ta", "3a", 0, 0, 0.3475], ["O", "9b", 0.0487, 0.6766, 0.0949], ["O", "9b", 0.0555, 0.3539, 0.932]], "relaxed_in": "r²SCAN", "starting_structure": "a calculated one from the Materials Project"}, "values": {"stable_charges": null, "transition_levels": null}, "ground_state": {"method": "r²SCAN", "program": "our DFT code", "energy_above_hull_meV_per_atom": 35, "magnetic_order": "none"}, "notes_on_the_results": {"notes": ["Charges from +2 to −2 were calculated, in a supercell of 84 atoms whose images lie 9.7 Å apart. There, at one mean-value k-point, away from Γ, VASP relaxed 20 defect structures with PBEsol, and then, with r²SCAN, the best at each charge that the defect held. A relaxation stops, often at its first step in the second functional, once it is predicted to gain under 4 meV more in the first or 8 meV in the second, and that gain is counted. One that runs out of steps may have up to 50 meV left. The size correction (after Kumagai and Oba) uses a static permittivity of 11.4 to 14.2 by axis. Of three sites it is on the one that is lowest at a charge of +2, by 0.14 and 1.30 eV in PBEsol. Its other charges were started only there, and on another site its levels may differ.", "VASP then ran HSE06 on five of the defect's structures and on the perfect cell, with the atoms held. Those are the states that were stable in r²SCAN or might become so, and the hybrid hasn't tested any other charge. The valence-band top is the perfect cell's highest level, moved by r²SCAN's step from its k-point to the true top, and the gap of 6.1 eV is HSE06's by our DFT code. These values leave out spin–orbit coupling, which narrows the ground state's gap by 0.05 eV.", "Its levels in HSE06 aren't settled, since not every run finished soundly.", "Counting from the valence-band top, the study from r²SCAN's energies, in the same gap, has (+2/+1) at 4.87 eV; (+1/0) at 5.25 eV; (0/−1) at 5.56 eV; (−1/−2) at 6.03 eV. Not all of that study's levels are settled.", "These further numbers aren't settled. HSE06 has only a state at a charge of +2, and so no level."]}, "run_times": {"this_property": ["Our DFT code, HSE06 single point with band energies (14 atoms, 50 k-points, bands at 4 k-points): 29 s on 16 vCPUs (AMD EPYC).", "Our DFT code, r²SCAN single point with band energies (14 atoms, 196 k-points, bands at 4 k-points): 10 s on 4 vCPUs (AMD EPYC).", "Our DFT code, r²SCAN DFPT Γ-point phonons, permittivity and Born charges with their ground state (14 atoms, 4×4×4 k-mesh, further k-points of its own for the field's response): 13 s on 16 vCPUs (AMD EPYC).", "pydefect, finite-size charge corrections, 19 runs: 2 to 4 s each on 4 vCPUs, summing to 44 s.", "Its runs, timed or not, include those on the perfect crystal, and the semilocal search for the defect's structures."]}}